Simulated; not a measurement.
{"title": "On fluorinated α-Al₂O₃(0001), with 10.2 F per nm², one Al atom takes 1 en", "sort": "ligand addition", "process": "A model of a step in thermal atomic layer etching. Materials and reagents are varied systematically, so this pair needn't be a known or workable etch.", "surface": "fluorinated α-Al₂O₃(0001), with 10.2 F per nm². The reacting atom is one of the top Al atoms, chosen for its bonds to F. As prepared it has 2 O and 2 F as neighbours, of which 1 F is terminal. But the starting surface here is a rebuilt form that a search found, 0.97 eV below the prepared one in r²SCAN+rVV10, in which the Al atom has moved 5.5 Å and has 3 F and 3 O as neighbours.", "notation": "Each energy is that of its equation's right side less the left, so it's negative where energy is released. What isn't in square brackets is a gas. en is ethylenediamine.", "series": [{"series": "On fluorides and fluorinated surfaces, a metal atom takes 1 en", "what_changes": "the surface", "here": "fluorinated α-Al₂O₃(0001), with 10.2 F per nm²"}, {"series": "On fluorinated α-Al₂O₃(0001), with 10.2 F per nm², one Al atom takes 1 of a neutral base", "what_changes": "the ligand", "here": "en"}], "method": {"slab": "The slab was cut from the bulk crystal, with 4 Al–O₃–Al layers, of which the lowest is held. Some of the top layer's O were each exchanged for two F, at places that were sought with the learned potential PET-MAD and ranked in r²SCAN+rVV10. Its back has the same ending, which is held too. For this record DFT relaxed all but the 42 held atoms of the slab's 154 (Al₅₆O₇₀F₂₈), in a periodic cell of 12.58 by 12.58 Å at 120° (1.37 nm²) that is 30 Å high.", "dft": "Plane-wave PAW DFT in our DFT code, with a cutoff of 570 eV (around which the plane waves fade out), the Γ point alone, Gaussian smearing of 0.02 eV and a dipole correction. Each gas is one molecule in a box, at the same cutoff. Structures were converged on r²SCAN+rVV10's own forces, to 0.03 eV/Å unless a doubt says otherwise, by our optimiser, in which a learned potential only chooses the next point. Each energy is then a single point with a search for lower electronic states, magnetic ones included. The values in HSE06-D3(BJ), rev-vdW-DF2, RPBE and ωB97M-V are such single points on r²SCAN+rVV10's structures, and not those methods' own minima or saddles. RPBE has no dispersion term, so can put a state that dispersion binds, as it does a large adsorbed molecule, far too high.", "search": "Each changed surface was searched with the potential PET-MAD-S 1.6, learned from r²SCAN without spin, with D3(BJ) added, in 576 to 672 relaxations from random starts, short hot dynamics, ligands placed anew and hops of anions. Only forms in which every ligand is whole and bonded to the reacting atom, and no other metal atom has moved by over 1.6 Å, were counted. Those counts include a deeper search, from new starts and with more moves of anions, for the starting surface, the surface with 1 en on its Al atom and the surface without its Al atom and 3 F. The prepared surface stays the start unless DFT puts another form over 0.1 eV lower. A further search began from a form of the state before that DFT had relaxed. The vacancy was also searched without the limit on moves, which found nothing over 0.1 eV below the given form. More starts were then made from these states' forms and their relatives' (with other ligands, or more or fewer, on this slab or a like one), and most were first relaxed and ranked with a second learned potential. Such a start led DFT to the given form of [the starting surface] and [the surface without its Al atom and 3 F]. This record's counts and times leave out that ranking, and the starts that weren't kept. Molecules' shapes and spins were searched with the learned potential OrbMol-v2. DFT relaxed the lowest one or few of each, and its own lowest is given. A lower form may exist."}, "known_errors": ["This sort of step hasn't been checked against measurements on surfaces.", "A search with twice the effort and another seed led DFT to a form of one of the changed surfaces over 0.1 eV lower in 11 of 46 repeated cases (by up to 1.33 eV). Those repeats were made without any deeper search. On halides, slabs with 1.5 to 2.1 times the atoms changed 12 cases' energies by 0.076 eV on average (2.1% of their mean size), and by at most 0.22. VASP, on the same structures and where it found the same total moments, changed 26 cases' energies by 0.035 eV on average (1.3% of their mean size), and by at most 0.18. A finer k-mesh changed 24 cases' energies by 0.007 eV on average (0.2% of their mean size), and by at most 0.08.", "With two or more ligands on the atom, one search alone can miss a far lower form. ", "Molecules and crystals passed our check of the changes between like cases, against measured or tabulated enthalpies, which include the vibrations that these energies lack. r²SCAN+rVV10's mean errors, with their shares of the enthalpies' mean size, were 0.17 eV (5%) for 19 sublimations of halides, 0.10 eV (9%) for 13 gaseous dimers and adducts, 0.31 eV (33%) for 9 gas reactions that each exchange two to four F for Cl (half of it from InF₃ alone) and 0.33 eV (35%) for 4 reactions that form gaseous acetylacetonates. In the first two groups its values mostly lie above the enthalpies. On r²SCAN+rVV10's structures the four shares were 4, 8, 50 and 52% in HSE06-D3(BJ); 11, 10, 39 and 46% in rev-vdW-DF2; 43, 42, 41 and 53% in RPBE; 4, 5, 35 and 24% in ωB97M-V.", "Energies are electronic ones, extrapolated to no smearing, with no zero-point, thermal or entropy terms and no spin–orbit coupling. They hold for this slab and coverage, and the slab's size wasn't varied for this case.", "These are differences between minima. No barrier was calculated, nor any decomposition of the ligands, and each gas is the one written molecule, though some would condense or form larger ones."], "values": [{"quantity": "energy to take up the last ligand", "definition": "[the starting surface] + en → [the surface with 1 en on its Al atom]", "eV": {"r²SCAN+rVV10": -3.19, "HSE06-D3(BJ)": -3.17, "rev-vdW-DF2": -2.95, "RPBE": -1.88, "ωB97M-V": -3.15}, "agreement": "The 4 methods with dispersion agree on the sign, and span 0.24 eV, or 8% of r²SCAN+rVV10's value. RPBE, without dispersion, has the same sign as r²SCAN+rVV10."}, {"quantity": "energy for the atom to leave with its ligands", "definition": "[the surface with 1 en on its Al atom] → [the surface without its Al atom and 3 F] + AlF₃(en)", "eV": {"r²SCAN+rVV10": 5.45, "HSE06-D3(BJ)": 5.36, "rev-vdW-DF2": 4.89, "RPBE": 3.2, "ωB97M-V": 5.35}, "agreement": "The 4 methods with dispersion agree on the sign, and span 0.56 eV, or 10% of r²SCAN+rVV10's value. RPBE, without dispersion, has the same sign as r²SCAN+rVV10."}, {"quantity": "energy for the atom to leave as its plain halide", "definition": "[the starting surface] → [the surface without its Al atom and 3 F] + AlF₃", "eV": {"r²SCAN+rVV10": 4.46, "HSE06-D3(BJ)": 4.29, "rev-vdW-DF2": 3.89, "RPBE": 2.86, "ωB97M-V": 4.3}, "agreement": "The 4 methods with dispersion agree on the sign, and span 0.57 eV, or 13% of r²SCAN+rVV10's value. RPBE, without dispersion, has the same sign as r²SCAN+rVV10."}, {"quantity": "energy of the whole removal from this site", "definition": "[the starting surface] + en → [the surface without its Al atom and 3 F] + AlF₃(en)", "eV": {"r²SCAN+rVV10": 2.26, "HSE06-D3(BJ)": 2.2, "rev-vdW-DF2": 1.94, "RPBE": 1.33, "ωB97M-V": 2.2}, "agreement": "The 4 methods with dispersion agree on the sign, and span 0.32 eV, or 14% of r²SCAN+rVV10's value. RPBE, without dispersion, has the same sign as r²SCAN+rVV10."}], "notes": ["In the search for the surface with 1 en on its Al atom, the learned potential met a form 0.68 eV below its own lowest, in which a ligand was no longer bonded to the reacting atom, and which DFT didn't calculate. That form was passed over, so the state may be metastable.", "With 1 en, 1 of the surface's own F has gone to a new site, and that state's energy includes this, on which the methods can differ much."], "states": {"about": "All of these are r²SCAN+rVV10's, unless a key names another method. An atom's number is its place in the cell, and a bonded neighbour is any atom within about 1.3 times the sum of the covalent radii. A slab's gap and edges are those of the whole thin slab at its k-points, surface states and underside included, so they aren't the material's own. Where a molecule has no bound empty level, its LUMO is a state of its box. The dipole is the whole cell's, and is positive where its positive end is on top. Numbers differ from state to state. Positions are those of the reacting atom, its ligands and their bonded neighbours, or of the atoms around a vacancy, with the vacuum along +z.", "each": [{"state": "the starting surface", "formula": "Al₅₆O₇₀F₂₈", "other_starts_relaxed_by_dft_lie_higher_by_eV": [0.2, 0.27, 0.4, 0.97], "bonded_neighbours_Å": {"Al144": "F136 1.73, F149 1.85, F150 1.91, O127 1.89, O125 1.92, O121 1.93"}, "bonds_that_tie_it_to_the_surface_Å": {"Al144": [1.73, 1.85, 1.89, 1.91, 1.92, 1.93]}, "bader_charges_e": {"Al144": 2.62}, "gap_eV": {"r²SCAN+rVV10": 5.84, "HSE06-D3(BJ)": 6.89}, "band_edges_from_the_vacuum_eV": {"r²SCAN+rVV10": {"highest_filled": -8.89, "lowest_empty": -3.05}, "HSE06-D3(BJ)": {"highest_filled": -9.8, "lowest_empty": -2.9}}, "dipole_e_Å": 0.89, "positions_Å": "O121 10.51 3.51 14.92; O125 9.64 1.13 14.73; O127 12.09 1.51 14.76; F136 9.49 2.67 16.96; Al144 10.77 1.96 16.04; F149 10.54 0.27 16.77; F150 12.40 2.51 16.88"}, {"state": "the surface with 1 en on its Al atom", "formula": "Al₅₆C₂H₈N₂O₇₀F₂₈", "other_starts_relaxed_by_dft_lie_higher_by_eV": [0.03, 0.32, 0.49, 1.15, 1.28, 1.34, 1.47], "bonded_neighbours_Å": {"Al144": "F136 1.79, F151 1.94, O127 1.85, O125 1.91, O121 1.95, N155 1.96"}, "bonds_that_tie_it_to_the_surface_Å": {"Al144": [1.79, 1.85, 1.91, 1.94, 1.95]}, "ligands'_bonds_to_metal_atoms_Å": ["en: N155–Al144 1.96, N158–Al145 2.07"], "rise_from_its_starting_place_Å": 0.05, "bader_charges_e": {"Al144": 2.6, "N155": -1.28, "N158": -1.21, "sum over the ligands": 0.09}, "gap_eV": {"r²SCAN+rVV10": 6.35, "HSE06-D3(BJ)": 7.37}, "band_edges_from_the_vacuum_eV": {"r²SCAN+rVV10": {"highest_filled": -7.75, "lowest_empty": -1.41}, "HSE06-D3(BJ)": {"highest_filled": -8.64, "lowest_empty": -1.27}}, "dipole_e_Å": 1.83, "positions_Å": "O121 10.52 3.47 14.93; O125 9.67 1.12 14.69; O127 12.19 1.44 15.09; F136 9.18 2.52 16.79; Al144 10.70 1.91 16.09; Al145 13.87 1.38 15.90; F151 10.31 0.16 16.81; N155 11.56 2.40 17.79; C156 12.16 3.77 17.95; C157 13.65 3.67 18.14; N158 14.33 3.10 16.95; H159 10.81 2.29 18.46; H160 12.26 1.68 18.01; H161 11.91 4.37 17.08; H162 11.71 4.26 18.81; H163 13.87 3.02 18.99; H164 14.05 4.66 18.36; H165 14.46 3.84 16.26; H166 15.28 2.87 17.23"}, {"state": "en", "formula": "C₂H₈N₂", "other_starts_relaxed_by_dft_lie_higher_by_eV": [0.15], "bader_charges_e": {"N4": -1.04}}, {"state": "the surface without its Al atom and 3 F", "formula": "Al₅₅O₇₀F₂₅", "other_starts_relaxed_by_dft_lie_higher_by_eV": [0.55, 0.56, 0.66, 0.76, 0.76, 0.93], "bonded_neighbours_Å": {"O125": "Al143 1.69, Al119 1.81, Al106 1.92", "O127": "Al144 1.74, Al113 1.78, Al106 1.87", "O121": "Al141 1.74, Al117 1.78, Al106 1.86", "Al141": "F147 1.64, F134 1.88, O133 1.74, O121 1.74", "Al143": "O125 1.69, O120 1.70, O129 1.71", "F148": "Al144 1.64", "Al119": "O133 1.77, O125 1.81, O88 1.90, O101 1.94, O98 2.00, F136 1.81", "F136": "Al119 1.81, Al110 1.83"}, "gap_eV": {"r²SCAN+rVV10": 5.66, "HSE06-D3(BJ)": 6.65}, "dipole_e_Å": 0.97, "positions_Å": "Al119 8.04 1.61 13.92; O121 10.47 3.60 14.77; O125 9.54 1.13 14.81; O127 12.18 1.55 14.78; F136 6.96 0.37 14.67; Al141 8.96 3.99 15.53; Al143 9.84 -0.53 15.00; F148 13.44 2.67 17.14"}, {"state": "AlF₃(en)", "formula": "AlC₂H₈N₂F₃", "bonded_neighbours_Å": {"Al1": "F4 1.68, F3 1.68, F2 1.69, N8 2.06, N5 2.20"}, "bader_charges_e": {"Al1": 2.6, "F2": -0.89, "F3": -0.89, "F4": -0.89, "N5": -1.14, "N8": -1.19}, "homo_lumo_gap_eV": {"r²SCAN+rVV10": 6.56, "HSE06-D3(BJ)": 7.14}, "positions_Å": "Al1 7.04 8.49 7.87; F2 6.14 7.37 6.98; F3 6.93 9.92 6.99; F4 6.49 8.28 9.45; N5 8.71 9.52 8.86; C6 9.95 9.27 8.13; C7 9.98 7.78 7.81; N8 8.68 7.45 7.20; H9 8.76 9.23 9.83; H10 8.45 10.50 8.84; H11 9.91 9.84 7.20; H12 10.86 9.56 8.67; H13 10.82 7.52 7.17; H14 10.06 7.21 8.73; H15 8.45 6.46 7.27; H16 8.67 7.66 6.20"}, {"state": "AlF₃", "formula": "AlF₃", "bonded_neighbours_Å": {"Al1": "F4 1.63, F3 1.63, F2 1.63"}, "bader_charges_e": {"Al1": 2.6, "F4": -0.87}}]}, "run_times": ["r²SCAN+rVV10 relaxation in our DFT code, with the learned potential PET-MAD choosing the steps, 29 runs (150 to 166 atoms): 63 to 509 s each on 16 vCPUs (AMD EPYC, AMD EPYC 9755, Intel Xeon, Intel Xeon 6975P-C).", "r²SCAN+rVV10 single point in our DFT code, with a search for lower electronic states, 28 runs (150 to 166 atoms): 54 to 229 s each on 16 vCPUs (AMD EPYC, AMD EPYC 9755, Intel Xeon, Intel Xeon 6975P-C).", "search for low forms with the learned potential PET-MAD and D3(BJ), 9 runs (150 to 166 atoms): 1,051 to 7,473 s each on 16 vCPUs (AMD EPYC, Intel Xeon).", "search for low forms with the learned potential PET-MAD and D3(BJ), 2 runs (154 atoms): 2,964 to 3,187 s each on 32 vCPUs (AMD EPYC, Intel Xeon).", "rev-vdW-DF2 single point in our DFT code, with a search for lower electronic states, 4 runs (150 to 166 atoms): 95 to 110 s each on 16 vCPUs (AMD EPYC 9755).", "RPBE single point in our DFT code, with a search for lower electronic states, 4 runs (150 to 166 atoms): 62 to 83 s each on 16 vCPUs (AMD EPYC 9755, Intel Xeon Platinum 8488C).", "HSE06-D3(BJ) single point in our DFT code, with a search for lower electronic states, 4 runs (150 to 166 atoms): 13 to 21 s each on one H100.", "ωB97M-V single point in our DFT code, with a search for lower electronic states, 4 runs (150 to 166 atoms): 32 to 37 s each on one H100.", "search for a molecule's low forms with the learned potential OrbMol-v2, 3 runs (4 to 16 atoms): 21 to 38 s each on 8 vCPUs (AMD EPYC, Intel Xeon).", "r²SCAN+rVV10 relaxation of a molecule in our DFT code, with the learned potential OrbMol-v2 choosing the steps, 4 runs (4 to 16 atoms): 13 to 33 s each on 16 vCPUs (AMD EPYC).", "r²SCAN+rVV10 single point of a molecule in our DFT code, with a search for lower electronic states, 4 runs (4 to 16 atoms): 29 to 108 s each on 8 vCPUs (AMD EPYC, Intel Xeon).", "rev-vdW-DF2 single point of a molecule in our DFT code, with a search for lower electronic states, 3 runs (4 to 16 atoms): 18 to 65 s each on 8 vCPUs (AMD EPYC, Intel Xeon).", "RPBE single point of a molecule in our DFT code, with a search for lower electronic states, 3 runs (4 to 16 atoms): 10 to 38 s each on 8 vCPUs (AMD EPYC, Intel Xeon).", "HSE06-D3(BJ) single point of a molecule in our DFT code, with a search for lower electronic states, 2 runs (4 to 12 atoms): 20 to 32 s each on 8 vCPUs (AMD EPYC).", "ωB97M-V single point of a molecule in our DFT code, with a search for lower electronic states, 2 runs (4 to 12 atoms): 63 to 86 s each on 8 vCPUs (AMD EPYC).", "HSE06-D3(BJ) single point of a molecule in our DFT code, with a search for lower electronic states (16 atoms): 13 s on one H100.", "ωB97M-V single point of a molecule in our DFT code, with a search for lower electronic states (16 atoms): 17 s on one H100."]}